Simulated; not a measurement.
{"formula": "Sc5P3", "space_group": "P6_3/mcm", "property": "electric field gradients and quadrupole couplings", "method": {"name": "r²SCAN", "program": "dft", "known_error": "In our tests on 74 crystals, none a known magnet or with a U, 83 quadrupole couplings lay typically 10% from the measured ones, but small ones can be far off, and in four salts with nearly degenerate d orbitals Fe's Mössbauer splittings were mostly 1.6 to 3 times too large."}, "notes": ["The gradients are for atoms at rest. Vzz is the tensor's principal value of largest size. A coupling is the size of eQVzz/h, for the isotope's tabulated quadrupole moment Q (Stone, IAEA, INDC(NDS)-0833, 2021). A site's number counts its element's sites in the structure's order.", "The gradients are those of the magnetic state, whose order, uneven filling of the orbitals or slight distortion can give a site a gradient or an asymmetry that the structure's symmetry forbids. Where it makes a site's atoms differ, the largest is given. An NQR line leaves out the hyperfine field of that order, which would split it."], "caution": "Some of these results are doubtful; see the notes after them.", "values": {"sites": {"Sc1": {"Vzz_1e21_V_per_m2": 1.87, "asymmetry": 0.0, "Vzz_axis": "along c (towards a neighbouring Sc)", "isotope": "45Sc", "quadrupole_coupling_size_MHz": 9.96, "highest_NQR_line_MHz": 2.13}, "Sc2": {"Vzz_1e21_V_per_m2": -3.53, "asymmetry": 0.72, "Vzz_axis": "at right angles to c (towards a neighbouring P)", "isotope": "45Sc", "quadrupole_coupling_size_MHz": 18.8, "highest_NQR_line_MHz": 3.8}, "P": {"Vzz_1e21_V_per_m2": 2.04, "asymmetry": 0.17}}}, "structure": {"cell": {"a": 7.72, "c": 5.572}, "sites": [["Sc", "4d", "1/3", "2/3", 0], ["Sc", "6g", 0.2516, 0, 0.25], ["P", "6g", 0.616, 0, 0.25]], "relaxed_in": "r²SCAN", "starting_structure": "a calculated one, made by putting other elements into a structure from the Materials Project or the Crystallography Open Database and relaxing it with the learned potential PET-OMat"}, "ground_state": {"method": "r²SCAN", "program": "dft", "energy_above_hull_meV_per_atom": 18, "magnetic_order": "antiferromagnetic", "kind_of_order_is_decided_in_this_method": false}, "notes_on_the_results": {"notes": ["At P, a coarser mesh of k-points may change the gradient by up to a quarter, or by 0.04 × 10²¹ V/m² where it is small.", "The remaining notes are on the crystal's structure and ground state.", "Another structure of this formula, one built by analogy with a form of Sc₅As₃, in space group Pnma, lies 9 meV per atom below the crystal.", "The magnetic order is undecided, since the lowest states are too close to rank with confidence. DFT often gives a metal weak moments that the real one lacks, so this one's may not be real."]}, "run_times": {"this_property": ["r²SCAN single point with electric field gradients, 2 runs (16 atoms, spin-polarised): 52 s (441 k-points) and 84 s (972 k-points) on 16 vCPUs (AMD EPYC)."]}}